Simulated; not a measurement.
{"material": "amorphous Hf₆₅Ta₂₃La₁₂ oxide", "family": "amorphous high-κ oxides", "design": {"base": "Hf", "second": "La", "second_percent": 12, "third": "Ta", "third_percent": 23, "fourth": null, "fourth_percent": 0, "nitrogen": 0}, "nominal_atomic_percent": {"Hf": 21.28, "La": 3.93, "O": 67.27, "Ta": 7.53}, "method": "One cell of this glass, which learned potentials quenched from the melt and DFT then relaxed. One cell's values scatter about the glass's. Springs kept the hot anions from pairing. So fast a quench leaves more disorder than a real glass has, and the composition may really crystallise or unmix. VASP then calculated the cells in r²SCAN+rVV10 at one k-point, without spin. A cell counts as relaxed if no force is over 0.15 eV/Å. A learned potential proposes how the ions follow a strain or a field, and directions in which it slides are pinned. That can leave one cell's modulus a fifth too high. The moduli are Voigt's averages, an upper bound. Neighbours are counted within 1.32 times the cation's usual distance to its three nearest anions, and their means are over the cations. The mean bond length averages each kind of bond's median. The formation energy is from the elements' crystals and molecules, whose runs had their own cutoff and k-meshes, with no correction. The electrons' responses are plain r²SCAN's. The spectrum is of independent electrons on a finer mesh, with the empty bands raised by HSE06's shift. Tauc's line is fitted where α is 30,000 to 200,000 per cm, and no gap is given where it ends well below the cells' lowest transitions. The index is at 633 nm, from ε∞ in a finite field, with that spectrum's dispersion.", "check_against_measurements": {"summary": "Against measurements on dense films and bulk glasses of oxides and oxynitrides, this method's mean error, and its root-mean-square error in a change, were: density 1% low and 5% (45 cases); Young's modulus 18% low and 21% (29 cases); index 1% high and 3% (34 cases); dielectric constant κ 3% low and 37% (76 cases); Tauc gap 13% low and 23% (31 cases, and 1 with no value). Over amorphous materials of all sorts, they were 1% high and 2% for 50 bond lengths, and 1% high and 13% for 53 coordination numbers. No formation energy or thermal conductivity was compared.", "properties": {"density": {"bar": "met", "least_change_taken_as_resolved": "12%"}, "Young's modulus": {"bar": "missed, with an error in a change of 21% (23% among films), against a bar of 11% and 64% for predicting no change", "least_change_taken_as_resolved": "26%"}, "refractive index": {"bar": "missed, with an error in a change of 4.1% among films, against a bar of 3.5% and 19% for predicting no change", "least_change_taken_as_resolved": "7%"}, "dielectric constant κ": {"bar": "missed, with an error in a change of 37% (45% among films), against a bar of 15% and 90% for predicting no change", "least_change_taken_as_resolved": "57%"}, "Tauc gap": {"bar": "missed, with an error in a change of 23%, against a bar of 9% and 39% for predicting no change", "least_change_taken_as_resolved": "26%"}, "mean bond length": {"bar": "missed, with an error in a change of 2.7% among films, against a bar of 2% and 22% for predicting no change", "least_change_taken_as_resolved": "4%"}, "mean coordination number": {"bar": "missed, with an error in a change of 13% (15% among films), against a bar of 10% and 69% for predicting no change", "least_change_taken_as_resolved": "17%"}}}, "atoms_in_the_cell": {"Hf": 22, "La": 3, "O": 66, "Ta": 7}, "density_g_per_cm3": 8.423, "youngs_modulus_gpa": 138.687, "mean_coordination": 6.312, "mean_bond_length_angstrom": 2.126, "formation_energy_ev_per_atom": -3.585, "bulk_modulus_gpa": 123.774, "shear_modulus_gpa": 52.803, "failures": [], "structure_from_the_learned_potential": {"cubic_cell_side_angstrom": 10.996, "positions_angstrom": {"Hf": [[5.492, 4.344, 2.336], [9.632, 6.137, 9.581], [5.292, 8.419, 7.668], [8.028, 5.283, 5.781], [7.374, 3.888, 8.848], [6.588, 7.487, 3.076], [0.38, 0.704, 4.3], [8.335, 10.223, 3.713], [5.238, 10.732, 5.173], [3.538, 6.993, 1.354], [2.982, 2.343, 3.51], [6.332, 6.79, 10.975], [2.761, 1.868, 7.229], [0.109, 0.399, 1.077], [5.765, 2.939, 5.688], [7.462, 1.718, 0.744], [8.436, 2.508, 3.903], [1.95, 9.298, 6.51], [10.82, 3.608, 7.905], [8.332, 0.938, 6.773], [0.192, 6.671, 6.313], [2.713, 10.021, 9.634]], "La": [[3.406, 3.602, 10.64], [10.755, 7.352, 1.98], [3.2, 5.904, 4.662]], "O": [[2.786, 8.24, 10.829], [6.219, 10.429, 7.248], [1.235, 10.061, 4.903], [2.116, 8.429, 8.498], [4.602, 6.728, 6.654], [7.572, 5.764, 9.705], [0.065, 2.345, 0.634], [4.814, 5.477, 0.531], [2.916, 5.448, 8.748], [0.226, 7.098, 10.59], [4.405, 3.679, 4.35], [1.685, 0.002, 10.953], [9.398, 8.117, 9.051], [1.632, 2.962, 8.406], [6.511, 0.578, 10.269], [0.404, 6.143, 8.285], [7.171, 7.961, 7.469], [10.606, 4.272, 9.862], [8.654, 3.089, 1.871], [4.671, 9.83, 9.139], [5.174, 6.988, 9.16], [2.321, 5.72, 0.194], [7.721, 0.838, 2.632], [0.095, 6.408, 4.261], [6.365, 4.614, 6.907], [7.557, 8.617, 10.888], [5.925, 2.916, 0.97], [2.128, 7.203, 2.677], [1.885, 1.753, 5.409], [9.097, 0.436, 0.136], [9.359, 0.844, 4.931], [9.365, 5.771, 0.546], [2.017, 7.344, 6.02], [8.333, 3.072, 10.394], [0.031, 4.769, 2.076], [6.676, 3.501, 3.794], [4.024, 9.375, 6.197], [3.917, 3.793, 6.894], [6.884, 1.964, 7.995], [8.765, 10.408, 8.352], [1.869, 4.064, 4.032], [4.231, 0.84, 3.926], [8.009, 3.05, 5.905], [0.135, 4.56, 6.104], [5.34, 8.027, 1.345], [10.858, 8.69, 6.824], [6.862, 6.44, 4.72], [8.969, 4.766, 7.869], [1.485, 1.122, 2.659], [8.475, 8.379, 2.901], [2.157, 10.938, 7.812], [5.393, 4.127, 9.262], [6.963, 5.935, 1.79], [10.415, 9.371, 0.351], [6.807, 1.088, 5.182], [9.153, 6.915, 6.295], [4.661, 1.344, 6.601], [8.435, 9.857, 5.79], [3.921, 1.441, 9.159], [6.323, 9.467, 3.986], [10.288, 10.605, 2.842], [4.686, 6.224, 3.049], [3.577, 3.402, 1.915], [10.538, 2.625, 3.798], [9.043, 4.626, 4.188], [9.881, 1.939, 7.542]], "Ta": [[8.904, 8.697, 7.197], [5.562, 0.614, 8.674], [1.82, 6.833, 9.692], [0.031, 4.473, 3.982], [9.946, 3.877, 0.692], [8.914, 9.682, 10.28], [4.595, 5.292, 7.908]]}}, "structure_relaxed_by_dft": {"cubic_cell_side_angstrom": 10.954, "positions_angstrom": {"Hf": [[5.461, 4.336, 2.338], [9.58, 6.128, 9.535], [5.273, 8.362, 7.623], [7.985, 5.254, 5.773], [7.341, 3.859, 8.802], [6.566, 7.466, 3.068], [0.382, 0.699, 4.287], [8.315, 10.177, 3.7], [5.234, 10.677, 5.163], [3.525, 6.984, 1.336], [2.961, 2.353, 3.502], [6.328, 6.757, 10.937], [2.751, 1.861, 7.211], [0.123, 0.417, 1.077], [5.731, 2.915, 5.655], [7.413, 1.699, 0.751], [8.397, 2.487, 3.891], [1.94, 9.266, 6.489], [10.797, 3.613, 7.877], [8.312, 0.935, 6.757], [0.192, 6.645, 6.281], [2.715, 10.008, 9.597]], "La": [[3.385, 3.573, 10.601], [10.716, 7.346, 1.975], [3.164, 5.893, 4.632]], "O": [[2.788, 8.225, 10.777], [6.21, 10.36, 7.2], [1.242, 10.004, 4.859], [2.096, 8.41, 8.469], [4.589, 6.683, 6.604], [7.532, 5.739, 9.635], [0.08, 2.363, 0.636], [4.797, 5.455, 0.529], [2.888, 5.419, 8.709], [0.208, 7.077, 10.548], [4.383, 3.698, 4.322], [1.702, 0.031, 10.924], [9.364, 8.107, 9.014], [1.636, 2.946, 8.409], [6.511, 0.538, 10.227], [0.398, 6.101, 8.249], [7.145, 7.891, 7.434], [10.543, 4.263, 9.821], [8.597, 3.07, 1.873], [4.666, 9.764, 9.091], [5.149, 6.931, 9.114], [2.306, 5.709, 0.201], [7.677, 0.826, 2.629], [0.112, 6.396, 4.243], [6.327, 4.584, 6.887], [7.543, 8.568, 10.85], [5.877, 2.899, 0.971], [2.114, 7.216, 2.656], [1.874, 1.752, 5.397], [9.077, 0.474, 0.154], [9.338, 0.838, 4.921], [9.286, 5.758, 0.536], [2.025, 7.309, 6.03], [8.286, 3.064, 10.365], [0.013, 4.769, 2.063], [6.646, 3.493, 3.798], [4.012, 9.329, 6.161], [3.886, 3.748, 6.857], [6.871, 1.941, 7.974], [8.736, 10.386, 8.312], [1.857, 4.048, 4.007], [4.253, 0.894, 3.96], [7.97, 3.033, 5.893], [0.155, 4.537, 6.069], [5.338, 8.009, 1.327], [10.823, 8.662, 6.785], [6.826, 6.418, 4.71], [8.936, 4.748, 7.82], [1.494, 1.118, 2.65], [8.464, 8.329, 2.895], [2.124, 10.898, 7.775], [5.367, 4.079, 9.228], [6.944, 5.902, 1.791], [10.396, 9.364, 0.327], [6.796, 1.077, 5.176], [9.12, 6.892, 6.252], [4.657, 1.304, 6.631], [8.395, 9.814, 5.755], [3.885, 1.384, 9.154], [6.304, 9.428, 3.955], [10.248, 10.562, 2.828], [4.667, 6.224, 3.03], [3.545, 3.407, 1.907], [10.495, 2.602, 3.757], [9.002, 4.604, 4.184], [9.866, 1.941, 7.51]], "Ta": [[8.872, 8.654, 7.163], [5.539, 0.584, 8.627], [1.805, 6.814, 9.651], [0.016, 4.455, 3.961], [9.877, 3.867, 0.683], [8.874, 9.68, 10.236], [4.571, 5.264, 7.879]]}}, "run_times": ["melt and quench on the learned potential PET-MAD-S 1.6 (with VASP's single points, to correct its pressure), 6 runs (98 to 104 atoms): 7,939 to 8,351 s each on 4 vCPUs (AMD EPYC).", "r²SCAN+rVV10 relaxation in VASP, 6 runs (98 to 104 atoms): 588 to 3,905 s each on 16 vCPUs (AMD EPYC).", "r²SCAN response to a field in VASP, 4 runs (101 to 104 atoms): 2,505 to 4,521 s each on 16 vCPUs (AMD EPYC).", "r²SCAN+rVV10 force constants in VASP, 4 runs (101 to 104 atoms): 1,233 to 3,541 s each on 16 vCPUs (AMD EPYC).", "r²SCAN+rVV10 elastic constants in VASP, 6 runs (98 to 104 atoms): 1,085 to 4,345 s each on 16 vCPUs (AMD EPYC, Intel Xeon).", "HSE06 levels in VASP, 4 runs (101 to 104 atoms): 468 to 627 s each on 16 vCPUs (AMD EPYC).", "r²SCAN optical spectrum in VASP, 4 runs (101 to 104 atoms): 1,220 to 2,532 s each on 16 vCPUs (AMD EPYC)."]}